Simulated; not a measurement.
{"formula": "Ca2PtZn7", "space_group": "P-4m2", "property": "Bader charges", "method": {"name": "r²SCAN, with Bader's analysis of the density", "program": "our DFT code", "known_error": "In our tests on over 100 crystals, our DFT code's and VASP's mean charges of an element differed by 0.01 e in the median, and by about 0.3 e at most, in perchlorates, where our DFT code's match a calculation with all the electrons."}, "notes": ["Sites are numbered by element in the order of the structure's list, and are given only where an element's atoms differ by 0.05 e or more.", "A Bader charge is not an oxidation state: in a salt it's usually smaller, and in an alloy it also counts how the atoms share the space.", "Our own script averages the atoms' charges, and gives any maximum of the density on a bond between two like atoms of a non-metal or metalloid to those atoms.", "Electrons between the atoms, as in an electride, count as an atom's unless the density has a maximum there.", "The values leave out spin–orbit coupling."], "structure": {"cell": {"a": 4.071, "c": 11.041}, "sites": [["Ca", "2g", 0, 0.5, 0.2493], ["Pt", "1a", 0, 0, 0], ["Zn", "1b", 0.5, 0.5, 0], ["Zn", "1c", 0.5, 0.5, 0.5], ["Zn", "1d", 0, 0, 0.5], ["Zn", "2g", 0, 0.5, 0.6386], ["Zn", "2g", 0, 0.5, 0.8628]], "relaxed_in": "r²SCAN", "starting_structure": "a calculated one from the Alexandria database"}, "values": {"mean_charges_e": {"Ca": 1.4, "Pt": -1.18, "Zn": -0.23}, "charges_of_unlike_sites_e": {"Zn1": 0.11, "Zn2": -0.19, "Zn3": -0.21, "Zn4": -0.5, "Zn5": -0.17}, "mean_basin_volumes_Å3": {"Ca": 14.2, "Pt": 25.7, "Zn": 18.4}}, "ground_state": {"method": "r²SCAN", "program": "our DFT code", "energy_above_hull_meV_per_atom": 63, "magnetic_order": "none"}, "run_times": {"this_property": ["Our DFT code, r²SCAN single point with Bader charges (10 atoms, 486 k-points): 38 s on 4 vCPUs (AMD EPYC)."]}}